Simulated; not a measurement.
{"formula": "TaPt2", "space_group": "Cmcm", "property": "phonon spectrum", "method": {"name": "harmonic phonons by finite displacements in r²SCAN", "program": "The DFT code for the forces and phonopy 4.13 for the dynamical matrices, with our own scripts for the force constants, their interpolation and the sums", "known_error": "In our tests on crystals that r²SCAN makes metals without moments, the entropy at 298 K was typically 2% from the measured one and at worst 13% too low (13 crystals), the highest optical frequency at Γ, without any longitudinal shift, typically 4% and at worst 14% (14), and the zone's boundary wasn't tested. Those tests had phonopy's usual interpolation, and not this one, which hasn't been tested against measurement. It's least sure for the softest sound waves, which it can make too stiff or too soft, and so for the displacements, above all in layers, chains or molecules."}, "notes": ["The force constants are from frozen waves at 6 distinct wavevectors, on a superlattice that is at least 9 Å across. The softest waves were calculated again with more k-points.", "The electrons are smeared by 0.15 eV, which weakens any anomaly that comes from the Fermi surface.", "On a superlattice under 10 Å across the displacements may be off by 5% or more, since it has few of the long waves on which they rest.", "The sums over the modes are given whether or not the crystal survives to each temperature, and leave out anharmonicity, thermal expansion and the electrons' part.", "The k-points can move a metal's low modes far: in our tests a denser mesh raised one by half in one metal, and made a large imaginary one real in another.", "An instability that the Fermi surface causes between the calculated wavevectors could be missed, as could a weak one to a uniform strain.", "The Debye temperature is that of a Debye spectrum with the same mean frequency, and can lie far from the usual one, which rests on the sound waves.", "Wavevectors q are in the reciprocal axes of the conventional cell.", "The values leave out spin–orbit coupling."], "values": {"has_imaginary_modes": false, "highest_frequency_cm-1": 192, "optical_frequencies_at_gamma_cm-1": [51, 63, 84, 107, 115, 116, 117, 118, 126, 130, 142, 145, 161, 165, 181], "frequencies_at_zone_boundary_cm-1": {"q = (1, 0, 0)": [14, 64, 73, 75, 93, 94, 94, 114, 116, 120, 125, 126, 127, 149, 156, 168, 173, 175], "q = (0, 0, 1/2)": [34, 34, 49, 49, 86, 86, 111, 111, 117, 117, 129, 129, 137, 137, 147, 147, 183, 183], "q = (1/2, 1/2, 0)": [44, 56, 68, 83, 86, 88, 112, 112, 119, 126, 136, 138, 138, 139, 149, 158, 169, 179], "q = (1/2, 1/2, 1/2)": [66, 66, 78, 78, 85, 85, 98, 98, 109, 109, 127, 127, 148, 148, 161, 161, 190, 190], "q = (1, 0, 1/2)": [67, 67, 78, 78, 98, 98, 106, 106, 120, 120, 130, 130, 145, 145, 146, 146, 181, 181]}, "dispersion_cm-1": {"(ζ, 0, 0)": {"ζ = 0": [0, 0, 0, 51, 63, 84, 107, 115, 116, 117, 118, 125, 130, 142, 145, 161, 165, 181], "ζ = 1/4*": [24, 27, 45, 56, 59, 86, 105, 111, 118, 120, 121, 123, 129, 146, 149, 159, 165, 180], "ζ = 1/2*": [46, 46, 48, 65, 84, 90, 102, 105, 119, 120, 122, 124, 126, 153, 156, 157, 164, 177], "ζ = 3/4*": [27, 61, 64, 72, 91, 98, 99, 107, 117, 121, 124, 125, 126, 151, 156, 166, 168, 175], "ζ = 1": [14, 64, 73, 75, 93, 94, 94, 114, 116, 120, 125, 126, 127, 149, 156, 168, 173, 175]}, "(0, ζ, 0)": {"ζ = 0": [0, 0, 0, 51, 63, 84, 107, 115, 116, 117, 118, 125, 130, 142, 145, 161, 165, 181], "ζ = 1/4*": [21, 44, 64, 69, 76, 89, 104, 113, 119, 120, 122, 123, 135, 144, 145, 155, 169, 181], "ζ = 1/2*": [31, 56, 67, 80, 95, 96, 107, 109, 123, 127, 133, 139, 141, 143, 146, 148, 171, 182], "ζ = 3/4*": [24, 57, 71, 71, 98, 102, 106, 109, 118, 125, 131, 131, 133, 144, 154, 164, 169, 178], "ζ = 1": [14, 64, 73, 75, 93, 94, 94, 114, 116, 120, 125, 126, 127, 149, 156, 168, 173, 175]}, "(0, 0, ζ)": {"ζ = 0": [0, 0, 0, 51, 63, 84, 107, 115, 116, 117, 118, 125, 130, 142, 145, 161, 165, 181], "ζ = 1/8*": [12, 21, 40, 52, 58, 87, 108, 113, 117, 117, 117, 125, 130, 142, 144, 161, 168, 181], "ζ = 1/4*": [21, 39, 45, 49, 80, 90, 102, 111, 116, 120, 121, 123, 131, 142, 142, 160, 173, 182], "ζ = 3/8*": [28, 40, 46, 49, 89, 90, 103, 112, 116, 120, 124, 128, 133, 140, 140, 156, 179, 183], "ζ = 1/2": [34, 34, 49, 49, 86, 86, 111, 111, 117, 117, 129, 129, 137, 137, 147, 147, 183, 183]}}, "density_of_states": {"bin_width_cm-1": 10, "percent_of_modes": [0, 0, 0, 1, 2, 5, 8, 5, 5, 7, 9, 11, 11, 7, 8, 8, 2, 5, 5, 0]}, "mean_frequency_cm-1": 115, "mean_frequency_by_element_cm-1": {"Ta": 129, "Pt": 109}, "debye_temperature_of_the_mean_frequency_K": 221, "widest_gap_cm-1": 0, "zero_point_energy_meV_per_atom": 21.5, "vibrational_free_energy_meV_per_atom": {"50 K": 21, "100 K": 15, "200 K": -11, "298 K": -49, "600 K": -209, "1000 K": -481}, "vibrational_entropy_J_per_K_mol_atoms": {"50 K": 5.9, "100 K": 16.9, "200 K": 32.0, "298 K": 41.6, "600 K": 58.8, "1000 K": 71.4}, "isochoric_heat_capacity_J_per_K_mol_atoms": {"50 K": 11.3, "100 K": 19.7, "200 K": 23.4, "298 K": 24.2, "600 K": 24.8, "1000 K": 24.9}, "isochoric_specific_heat_at_298_K_J_per_g_K": 0.127, "mean_on_site_force_constant_N_per_m": {"Ta": 187, "Pt": 155}, "rms_displacement_along_one_axis_at_298_K_Å": {"Ta": 0.059, "Pt": 0.073}, "rms_displacement_along_one_axis_at_0_K_Å": {"Ta": 0.028, "Pt": 0.031}, "rms_displacement_by_axis_at_298_K_Å": {"Ta": {"a": 0.056, "b": 0.06, "c": 0.062}, "Pt": {"a": 0.058, "b": 0.076, "c": 0.082}}}, "structure": {"cell": {"a": 8.436, "b": 4.808, "c": 4.768}, "sites": [["Ta", "4c", 0, 0.2324, 0.25], ["Pt", "8g", 0.162, 0.7212, 0.25]], "relaxed_in": "r²SCAN", "starting_structure": "a measured one from the Crystallography Open Database"}, "ground_state": {"method": "r²SCAN", "program": "dft", "energy_above_hull_meV_per_atom": 0, "magnetic_order": "none"}, "notes_on_the_results": {"notes": ["For the interpolation, each force constant is shared among its pair's periodic images, with weights that fall as the seventh power of their distance, and the shares are then adjusted to meet Born and Huang's conditions of rotational invariance and zero stress. That leaves the modes at the superlattice's own wavevectors as they were calculated.", "The zone's boundary is listed only where a wave doubles the cell. The softest mode there has 87% of its kinetic energy on Pt and 13% on Ta, and moves the atoms mostly along c. Pt moves furthest.", "The spectrum has no gap wider than 6 cm⁻¹.", "The dispersion's lines are in the reciprocal axes of the conventional cell, and run from Γ up to the wave that doubles the primitive cell. A point with * is interpolated, which is least sure for the lowest branches, and can make a real mode imaginary, or an imaginary one real. On a superlattice under 10 Å across, a low mode with * can be off by half or more, as one was in our test of HfVGe."]}, "run_times": {"this_property": ["r²SCAN single point (6 atoms, 960 k-points): 15 s on 4 vCPUs (AMD EPYC).", "r²SCAN single point, 30 runs: from 5 s (6 atoms, 2,048 k-points) to 66 s (12 atoms, 480 k-points) on 16 vCPUs, summing to 16 min.", "phonopy, phonon spectrum and thermal properties from given force constants (6 atoms): 1 s on 4 vCPUs (Intel Xeon).", "phonopy, phonon spectrum and thermal properties from given force constants (6 atoms): 1 s on 1 vCPU (Intel Xeon).", "phonopy, phonon density of states from given force constants (6 atoms): 1 s on 1 vCPU (Intel Xeon).", "phonopy, phonon dispersion from given force constants (6 atoms): 1 s on 1 vCPU (Intel Xeon).", "Together these used 4.3 vCPU-hours."]}}